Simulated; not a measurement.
{"formula": "La2MgSn", "space_group": "P4/mmm", "property": "orbital make-up of the electronic states", "method": {"name": "r²SCAN, with Löwdin's projections of the states", "program": "our DFT code", "known_error": "In our tests on 61 crystals, our DFT code and VASP agreed within 0.05 eV on a centre and 1 point on a share nine times in ten, but another choice of orbitals often changes a share by 10 to 60% of itself, and typically moves a centre by 0.1 eV, or by 0.3 for an early metal's d and 0.7 for a metal's p."}, "notes": ["Our DFT code projects the states on free atoms' orbitals, made orthogonal by Löwdin's method, and our own script averages over energy, so counts and shares are approximate.", "A shell's centre is the mean energy of the middle 80% of its filled states, over all its element's atoms, and its marks are the means around their 10% and 90% points. Its count includes its share of the bonds, so a formally empty shell has one too.", "Energies are from the Fermi level, and states are counted down to −12 eV, or −17 for La 5d, Sn 5s and Sn 5p. A shell may have gaps between its marks, so its centre is a mean and needn't be a level. Weight in a distant band can pull a mark far out, and the centre too.", "Densities of states are of both spins, and are converged to about 5%, except beside narrow peaks and in dips. Those at the Fermi level are averaged over about 0.1 eV, so beside a steep edge they take in its tail.", "The rest of the states lies in shells that aren't named, such as most elements' outer s, or in no orbital, as between the atoms. Most metals' empty p shells aren't projected on, so their neighbours' counts and shares take in part of that weight.", "The d shell of La is wide enough to take in part of the neighbours' states, so its weight in the filled states and at the Fermi level can be too high.", "The f shell of La is empty in the free atom, so its count is mixed in from other states, and its weight in the filled states and at the Fermi level depends much on the projection.", "These states are calculated without spin–orbit coupling, which would split Sn 5p."], "caution": "The crystal's structure or ground state is in some doubt; see the notes after the results.", "structure": {"cell": {"a": 5.206, "c": 4.497}, "sites": [["La", "2e", 0, 0.5, 0.5], ["Mg", "1a", 0, 0, 0], ["Sn", "1c", 0.5, 0.5, 0]], "relaxed_in": "r²SCAN", "starting_structure": "a calculated one from the Alexandria database"}, "values": {"filled_shells": {"La 5d": {"electrons_per_atom": 2.4, "centre_eV": -1.51, "lower_mark_eV": -4.3, "upper_mark_eV": -0.2}, "La 4f": {"electrons_per_atom": 0.1, "centre_eV": -0.98, "lower_mark_eV": -2.6, "upper_mark_eV": -0.1}, "Sn 5s": {"electrons_per_atom": 1.4, "centre_eV": -7.14, "lower_mark_eV": -7.5, "upper_mark_eV": -6.0}, "Sn 5p": {"electrons_per_atom": 3.0, "centre_eV": -1.85, "lower_mark_eV": -3.3, "upper_mark_eV": -0.8}}, "states_at_the_fermi_level_per_eV_per_atom": 0.64, "mean_states_per_eV_per_atom_in_ranges_from_the_fermi_level": {"−1.5 to 0 eV": 0.75, "−0.3 to 0 eV": 0.9, "0 to 0.3 eV": 0.65, "0 to 1.5 eV": 0.99}, "shares_at_the_fermi_level_percent": {"La 5d": 69, "Sn 5p": 8, "La 4f": 7, "Sn 5s": 1, "the rest": 14}, "states_at_the_fermi_level_per_eV_per_atom_of_its_element": {"La 5d": 0.88, "La 4f": 0.094, "Sn 5s": 0.022, "Sn 5p": 0.21}}, "ground_state": {"method": "r²SCAN", "program": "our DFT code", "energy_above_hull_meV_per_atom": 71, "magnetic_order": "none"}, "notes_on_the_results": {"notes": ["Within 1.5 eV of the Fermi level the density of states, per eV and atom and averaged over about 0.1 eV, is highest (1.63) at the upper end of that range. Within 1.5 eV of the Fermi level it is lowest (0.43) at −0.65 eV.", "The remaining notes are on the crystal's structure and ground state.", "Learned potentials relaxed some other structures of this formula and put them higher, and DFT didn't calculate them, so one may still be lower."]}, "run_times": {"this_property": ["Our DFT code, r²SCAN single point with density of states (4 atoms, 392 k-points, 2,535-point k-mesh for the density of states): 21 s on 4 vCPUs (AMD EPYC)."]}}